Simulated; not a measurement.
{"material": "P-6m2 NbN(10-10) on Fm-3m TaC(100)", "family": "joints between two conductors", "design": {"substrate": "TaC", "film": "NbN P-6m2", "fit": 1}, "method": "One abrupt interface between two stoichiometric slabs in vacuum, at 0 K, with the film strained to the substrate. Indices are on the axes of each space group's standard setting. Each crystal was relaxed beforehand in r²SCAN+rVV10 in VASP. The learned potential PET-MAD ranked its faces and endings, and with D3 chose the arrangement, and but for magnetic metals and some other magnets set the film's thinning and inner displacements and each slab's far face, which DFT holds as they are. r²SCAN+rVV10 in our DFT code (PAW, 480 eV, dipole correction) relaxed up to 6 Å on each side of the interface, and the same atoms of each slab alone, for up to three pairs of endings. The values are those of the pair with the highest work of separation less the cost of its two cuts, which is the potential's less what the bare slabs gain in DFT.", "check_against_measurements": {"summary": "The works were compared with published values for 30 pairs. The 6 pairs of solid elements, whose values rest on estimated surface energies, were 0.27 J/m² off (root mean square), but the 24 of a metal on a carbide, nitride or boride, mostly measured as liquid drops and then raised by 28% (the median by which the solid metals' calculated surface energies exceed their liquids' measured surface tensions), were 1.3 J/m² too high on average, and their differences hardly beat predicting none (1.15 against 1.26 J/m²). The work functions of 41 faces, nearly all of elements, were 0.31 eV off, and 0.11 eV too low on average. Works between other compounds, and the distance, are unchecked. About a fifth of the library was added after this comparison: most of its magnets, ordered alloys and semimetals, every crystal of over 24 atoms, and those with Pr, Nd or a noble gas.", "properties": {"work of separation": {"bar": "missed, with an error in a change of 1.18 J/m², against a bar of 0.45 and 1.44 for predicting no change", "least_change_taken_as_resolved": "1.45 J/m²"}, "contact potential": {"bar": "missed, with an error in a change of 0.41 eV, against a bar of 0.30 and 0.82 for predicting no change", "least_change_taken_as_resolved": "0.45 eV"}}}, "warnings": ["Nothing tests how far the two crystals would react in time, or whether this interface could be grown. Other faces, endings or oxygen contents can give very different values."], "substrate": {"formula": "TaC", "space_group": "Fm-3m", "lattice_lengths_A": [4.455, 4.455, 4.455], "face": "(100)", "cells_in_the_ending": 1, "outer_planes_before_relaxing": "TaC, TaC at 2.2 Å", "on_the_relaxed_bare_face": "each element's outermost atom lies at a depth of 0.0 Å for C and 0.2 Å for Ta", "bare_work_function_eV": 3.68}, "film": {"formula": "NbN", "space_group": "P-6m2", "lattice_lengths_A": [2.948, 2.948, 2.873], "face": "(10-10)", "cells_in_the_ending": 1, "outer_planes_before_relaxing": "N, Nb at 0.9 Å, N at 2.6 Å", "on_the_relaxed_bare_face": "each element's outermost atom lies at a depth of 0.0 Å for N and 0.6 Å for Nb", "note": "The lattice lengths are the unstrained crystal's, and the bare levels the strained film's.", "bare_work_function_eV": 5.47}, "fit": "5 cells of NbN(10-10) on 4 of TaC(100), with [2-423] along [011], in 39.7 Å² and 98 atoms; the film is strained by −1.9% and −4.4% in the plane and +1.8% along its normal", "values": {"work_of_separation_J_per_m2": 1.15, "shortest_distance_across_A": 2.18, "contact_potential_eV": 1.79}, "standard_errors": {}, "definitions": {"work_of_separation_J_per_m2": "The energy to part the interface into two relaxed slabs, with the film still strained.", "shortest_distance_across_A": "The shortest distance between an atom of the substrate and one of the film.", "contact_potential_eV": "The film's work function less the substrate's, on the bare faces that join."}, "search": ["the learned potential PET-MAD, with D3's dispersion, relaxed 32 placings, and has a work of separation of 1.37 J/m² for this one", "TaC ends, before relaxing and in one cell of its face, in TaC, TaC at 2.2 Å", "NbN ends, before relaxing and in one cell of its face, in N, Nb at 0.9 Å, N at 2.6 Å"], "other_endings": [], "bonding": "shortest distance across 2.18 Å (N–Ta, the film's atom first); contacts within 1.17 times their covalent radii and 0.7 Å of both atoms' shortest: N–Ta 7.6 per nm² at 2.18–2.38 Å, Nb–Ta 7.6 per nm² at 3.29–3.44 Å", "structure": {"cell_A": [[6.301, 0.0, 0.0], [0.0, 6.301, 0.0], [0.0, 0.0, 38.4]], "symbols": "Ta C Ta C Ta C Ta C Ta C Ta C Ta C Ta C Ta C Ta C Ta C Ta C Ta C Ta C Ta C Ta C Ta C Ta C Ta C Ta C Ta C Ta C Ta C Ta C Nb N Nb N Nb N Nb N Nb N Nb N Nb N Nb N Nb N Nb N Nb N Nb N Nb N Nb N Nb N Nb N Nb N Nb N Nb N Nb N Nb N Nb N Nb N Nb N Nb N", "substrate_atoms": 48, "positions_from_the_learned_potential_A": [[1.58, 1.58, 7.1], [0.0, 3.15, 6.88], [0.0, 6.3, 9.24], [1.58, 1.58, 9.16], [1.58, 1.58, 11.41], [3.15, -0.0, 11.41], [0.0, 6.3, 13.65], [1.57, 1.57, 13.62], [1.62, 1.59, 15.84], [6.3, 6.3, 15.86], [0.0, 0.0, 17.91], [1.6, 1.55, 18.04], [1.58, 4.73, 7.1], [0.0, 0.0, 6.88], [0.0, 3.15, 9.24], [1.58, 4.73, 9.16], [1.58, 4.73, 11.41], [3.15, 3.15, 11.41], [6.3, 3.15, 13.63], [1.57, 4.72, 13.62], [1.59, 4.68, 15.84], [0.0, 3.15, 15.95], [6.3, 3.15, 18.39], [1.56, 4.69, 18.04], [4.73, 1.58, 7.1], [3.15, 3.15, 6.88], [3.15, 6.3, 9.24], [4.73, 1.58, 9.16], [4.73, 1.58, 11.41], [6.3, -0.0, 11.41], [3.15, 6.3, 13.64], [4.73, 1.57, 13.62], [4.71, 1.62, 15.84], [3.15, 6.3, 15.95], [3.16, 6.3, 18.36], [4.75, 1.6, 18.04], [4.73, 4.73, 7.1], [3.15, 0.0, 6.88], [3.15, 3.15, 9.24], [4.73, 4.73, 9.16], [4.73, 4.73, 11.41], [6.3, 3.15, 11.41], [3.15, 3.15, 13.63], [4.73, 4.72, 13.62], [4.68, 4.7, 15.84], [3.15, 3.15, 15.88], [3.15, 3.15, 18.14], [4.7, 4.74, 18.04], [5.04, 2.51, 31.52], [5.67, 4.4, 30.6], [6.3, 3.14, 28.92], [0.63, 5.03, 28.03], [5.04, 2.51, 26.31], [5.67, 4.4, 25.43], [6.3, 3.14, 23.71], [0.64, 5.03, 22.83], [1.28, 3.78, 21.11], [5.74, 4.34, 20.34], [2.52, 1.25, 31.52], [3.15, 3.14, 30.6], [3.78, 1.88, 28.92], [4.41, 3.77, 28.03], [2.52, 1.25, 26.31], [3.15, 3.14, 25.43], [3.78, 1.88, 23.71], [4.41, 3.76, 22.84], [5.02, 2.5, 21.11], [3.15, 3.14, 20.3], [6.3, 6.29, 31.52], [0.63, 1.88, 30.6], [1.26, 0.62, 28.92], [1.89, 2.51, 28.03], [6.3, 6.29, 26.31], [0.63, 1.88, 25.43], [1.25, 0.62, 23.71], [1.89, 2.52, 22.84], [2.51, 1.26, 21.12], [0.56, 1.94, 20.34], [3.78, 5.03, 31.52], [4.41, 0.62, 30.6], [5.04, 5.66, 28.92], [5.67, 1.25, 28.03], [3.78, 5.03, 26.31], [4.41, 0.62, 25.43], [5.04, 5.66, 23.71], [5.66, 1.24, 22.83], [6.3, 6.29, 21.1], [4.34, 0.55, 20.34], [1.26, 3.77, 31.52], [1.89, 5.66, 30.6], [2.52, 4.4, 28.92], [3.15, 6.29, 28.03], [1.26, 3.77, 26.31], [1.89, 5.66, 25.43], [2.52, 4.4, 23.71], [3.15, 6.29, 22.84], [3.79, 5.01, 21.11], [1.96, 5.73, 20.35]], "relaxed_positions_A": [[1.58, 1.58, 7.1], [0.0, 3.15, 6.88], [0.0, 6.3, 9.24], [1.58, 1.58, 9.16], [1.58, 1.58, 11.41], [3.15, 0.0, 11.41], [0.0, 6.3, 13.71], [1.57, 1.58, 13.62], [1.59, 1.6, 15.86], [6.3, 6.3, 15.88], [-0.0, 0.0, 17.94], [1.59, 1.56, 18.07], [1.58, 4.73, 7.1], [0.0, 0.0, 6.88], [0.0, 3.15, 9.24], [1.58, 4.73, 9.16], [1.58, 4.73, 11.41], [3.15, 3.15, 11.41], [6.3, 3.15, 13.64], [1.58, 4.72, 13.63], [1.56, 4.68, 15.88], [-0.0, 3.15, 15.95], [6.3, 3.15, 18.46], [1.56, 4.7, 18.08], [4.73, 1.58, 7.1], [3.15, 3.15, 6.88], [3.15, 6.3, 9.24], [4.73, 1.58, 9.16], [4.73, 1.58, 11.41], [6.3, 0.0, 11.41], [3.15, 6.3, 13.71], [4.72, 1.58, 13.63], [4.74, 1.62, 15.88], [3.15, 6.3, 15.92], [3.15, 6.3, 18.05], [4.75, 1.6, 18.08], [4.73, 4.73, 7.1], [3.15, 0.0, 6.88], [3.15, 3.15, 9.24], [4.73, 4.73, 9.16], [4.73, 4.73, 11.41], [6.3, 3.15, 11.41], [3.15, 3.15, 13.67], [4.73, 4.72, 13.62], [4.71, 4.7, 15.86], [3.15, 3.15, 15.9], [3.15, 3.15, 18.18], [4.71, 4.74, 18.07], [5.04, 2.52, 31.62], [5.67, 4.41, 30.7], [6.3, 3.15, 29.02], [0.63, 5.04, 28.13], [5.04, 2.52, 26.41], [5.67, 4.41, 25.53], [6.3, 3.15, 23.81], [0.63, 5.04, 22.94], [1.28, 3.79, 21.22], [5.74, 4.33, 20.45], [2.52, 1.26, 31.62], [3.15, 3.15, 30.7], [3.78, 1.89, 29.02], [4.41, 3.78, 28.13], [2.52, 1.26, 26.41], [3.15, 3.15, 25.53], [3.78, 1.89, 23.81], [4.41, 3.78, 22.92], [5.03, 2.51, 21.22], [3.15, 3.15, 20.36], [6.3, 6.3, 31.62], [0.63, 1.89, 30.7], [1.26, 0.63, 29.02], [1.89, 2.52, 28.13], [6.3, 6.3, 26.41], [0.63, 1.89, 25.53], [1.26, 0.63, 23.81], [1.89, 2.52, 22.92], [2.51, 1.26, 21.19], [0.56, 1.96, 20.45], [3.78, 5.04, 31.62], [4.41, 0.63, 30.7], [5.04, 5.67, 29.02], [5.67, 1.26, 28.13], [3.78, 5.04, 26.41], [4.41, 0.63, 25.53], [5.04, 5.67, 23.81], [5.67, 1.26, 22.94], [6.3, 6.3, 21.22], [4.39, 0.58, 20.54], [1.26, 3.78, 31.62], [1.89, 5.67, 30.7], [2.52, 4.41, 29.02], [3.15, 6.3, 28.13], [1.26, 3.78, 26.41], [1.89, 5.67, 25.53], [2.52, 4.41, 23.81], [3.15, 6.3, 22.94], [3.79, 5.04, 21.19], [1.92, 5.72, 20.54]], "largest_force_eV_per_A": 0.045}, "run_times": ["structure search with the learned potential PET-MAD and D3 (98 atoms): 125 s on 16 vCPUs (Intel Xeon).", "r²SCAN+rVV10 relaxation of a slab in our DFT code, 3 runs (48 to 98 atoms): 38 to 542 s each on 16 vCPUs (AMD EPYC, Intel Xeon).", "r²SCAN+rVV10 single point of a slab in our DFT code, 3 runs (48 to 98 atoms): 33 to 210 s each on 16 vCPUs (AMD EPYC, Intel Xeon)."]}